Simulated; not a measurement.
{"property": "charge levels of a point defect", "host": "3C-SiC", "formula": "SiC", "space_group": "F-43m", "defect": "P on a site of Si", "symbol": "P_Si", "method": "The defects' values and the gaps are calculated by DFT, and not measured. The main ones are the hybrid HSE06's, with r²SCAN's beside them where those were obtained. The program is the DFT code, a plane-wave PAW code, at 420 eV, with one mean-value k-point in each supercell. In every functional the cell is held at r²SCAN's lattice, and the host's sites and the distances between them are r²SCAN's. At each charge r²SCAN relaxed many starts in the small cell (sites, bonds made or broken, spins and random moves), and the best of those in the main cell. HSE06 then relaxed the best few at the charges that might be stable, with further starts where a carrier might settle on one atom. In the main cell the lowest states' energies add r²SCAN's change from that k-point to a 2×2×2 mesh. Charged cells have Kumagai and Oba's correction (Phys. Rev. B 89, 195205), by our own code, with the static permittivity. Band edges are the perfect crystal's in the same functional, a hybrid's from a coarse mesh plus r²SCAN's change to a fine one, and they aren't shifted to the measured gap. As a check of the size, r²SCAN's lowest structures were relaxed again in the large cell. There is no spin–orbit coupling, dispersion term or vibrational energy. Each run's spin is collinear and fixed. Open shells with no net spin were tried only on dangling bonds in a covalent crystal, or where some moments had turned over by themselves. Holes on separate anions were mostly tried only with parallel spins, so their net spin is undecided.", "known_error": "Against 60 measured levels of pairs, most of them in Si and none a deep one in an oxide, this method's HSE06 missed by 0.09 eV on average and by at most 0.42, so close levels or spins may be in the wrong order, and 14 of the 60 came out metastable or at or beyond a band's edge. Against 18 measured binding energies HSE06 missed by 0.21 eV on average and by at most 0.74, nearly always binding too strongly. Other functionals' values weren't checked against measurements. Levels in wide-gap oxides and nitrides are probably less sure, since they move with the share of exact exchange. The large cell moved about 95% of r²SCAN's levels and bindings by 0.09 eV or less, though it tends to move a layered host's further. Searching 61 defects again, with three times the random moves, found a lower state in HSE06 for 5 of them, by 0.2 to 0.5 eV, and at 7 of 183 stable charges.", "definitions": "Each charge has the lowest sites, shape and spin that were found for it, so a level may join states on unlike sites. Levels are thermodynamic. Stable charges, structures and unlabelled values are HSE06's. A level at or just beyond an edge is of a localised state, and may lie inside the real gap, above all where HSE06's is too narrow. Another functional's values are for the same charges, from its own valence band, and may lie outside its own gap. They're left out where no such state was obtained in it, or its lowest isn't counted. A state isn't counted if a carrier has over 30% of its weight spread on the far half of the atoms, so shallow, hydrogen-like levels are missing, and such a donor or acceptor shows as charged across the gap. Nor is one in which the host breaks down at an extreme charge, by joining its anions with more holes than the parts bring or by further atoms leaving their sites, though most that have a milder charge's shape do count, as do most pairs with v_O at +2. Such states weren't searched in full. A state's energy is its cell's less the perfect cell's, with its electrons exchanged at the valence band's top and no reservoir for its atoms. Its nearest atoms are in Å from its middle. An atom's moment is the spin in its share of the cell, which can be a neighbour's dangling bond's. A small v is a vacancy.", "notes_with_values_in_HSE06_unless_they_name_another_method": [], "band_gap_eV": {"HSE06": 2.23, "r2SCAN": 1.71}, "stable_charges_in_HSE06": [1], "charge_transition_levels": [], "states": [{"method": "HSE06, with r²SCAN's change to the finer mesh in its energy", "charge": 1, "stable_for_fermi_levels_eV": [0.0, 2.23], "net_spin_μB": 0, "structure": "One P lies on a 4-fold site of Si, with 4 C at 1.82 Å.", "energy_eV": {"HSE06": -120.623}, "of_which_Kumagai_Oba_correction_eV": 0.157, "nearest_atoms": ["P 0.00 0.00 0.00", "C -1.05 1.05 -1.05", "C -1.05 -1.05 1.05", "C 1.05 -1.05 -1.05", "C 1.05 1.05 1.05"]}], "search": {"charges_tried": [-1, 0, 1, 2, 3], "r2SCAN_relaxations_in_the_small_cell": 208, "r2SCAN_relaxations_in_the_main_cell": 5, "HSE06_relaxations": 1}, "host_crystal": {"lattice": "relaxed in r²SCAN", "primitive_cell_Å": ["2.1781 -2.1781 0.0000", "-2.1781 0.0000 -2.1781", "2.1781 2.1781 0.0000"], "atoms_Å": ["Si 0.0000 0.0000 0.0000", "C 1.0891 -1.0891 -1.0891"], "static_permittivity_in_r2SCAN_xx_yy_zz": [9.8, 9.8, 9.8], "supercells": {"small": {"atoms": 90, "nearest_image_Å": 10.2}, "main": {"atoms": 216, "nearest_image_Å": 13.1, "matrix": [[-3, 0, 3], [-3, 0, -3], [-3, -6, -3]], "k_point": [0.23, -0.23, -0.25]}, "large": {"atoms": 512, "nearest_image_Å": 17.4}}}, "run_times": ["search of many r²SCAN relaxations, four at a time, in the small cell, 5 runs (90 atoms): 263 to 621 s each on 16 vCPUs (AMD EPYC).", "r²SCAN relaxation, in the main cell, 6 runs: 47 to 108 s each on 8 vCPUs (AMD EPYC).", "HSE06 band edges, in the primitive cell (2 atoms): 6 s on 32 vCPUs (AMD EPYC).", "r²SCAN band edges, in the primitive cell, 2 runs (2 atoms): 4 to 17 s each on 32 vCPUs (AMD EPYC).", "HSE06 relaxation, in the main cell, 2 runs: 5 to 6 s each on one H100.", "r²SCAN single point, in the main cell on 2×2×2 k-points, 3 runs: 61 to 77 s each on 16 vCPUs (AMD EPYC).", "r²SCAN single point, in the main cell: 33 s on 8 vCPUs (AMD EPYC).", "r²SCAN relaxation, in the large cell, 2 runs: 6 s each on one H100."]}